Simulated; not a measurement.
{"formula": "CaSO4", "space_group": "I4_1/a", "property": "band gap", "method": {"name": "HSE06, without phonons or spin–orbit coupling, but for the values that name the coupling", "program": "dft"}, "notes": ["HSE06's band edges were sought on its k-mesh, at points where the ground state's bands lie at or near their edges, and where its own levels pointed to a narrower gap. So a place that symmetry doesn't fix is usually taken from those bands, and is only rough.", "Coordinates of k are in the reciprocal axes of the conventional cell."], "values": {"band_gap_eV": 8.25, "gap_type": "indirect", "valence_top_at": "near k = (0.25, 0.23, 0.02)", "conduction_bottom_at": "Γ", "least_direct_gap_eV": 8.33, "least_direct_gap_at": "near k = (0.17, 0.43, 0)", "band_gap_with_spin_orbit_eV": 8.25}, "structure": {"origin_choice": 2, "cell": {"a": 4.856, "c": 11.601}, "sites": [["Ca", "4a", 0, 0.25, 0.125], ["S", "4b", 0, 0.25, 0.625], ["O", "16f", 0.1071, 0.0197, 0.6958]], "relaxed_in": "r²SCAN", "starting_structure": "a calculated one from the Open Quantum Materials Database"}, "ground_state": {"method": "r²SCAN", "program": "dft", "energy_above_hull_meV_per_atom": 51, "band_gap_eV": 6.84, "magnetic_order": "none"}, "notes_on_the_results": {"notes": ["Spin–orbit coupling doesn't change the gap in r²SCAN on this structure, and so is taken not to change HSE06's.", "The remaining notes are on the crystal's structure and ground state.", "The crystal lies 51 meV per atom above another structure of this formula, a measured one (COD 9017811) in space group Cmcm."], "on_the_method": {"known_error": "In our tests on 19 crystals other than halides to which it gave over 6 eV, HSE06 missed the measured gap, mostly an edge of absorption, by 0.65 eV on average, and was usually too narrow."}}, "run_times": {"this_property": ["HSE06 single point with band energies (12 atoms, 4×4×4 k-mesh, bands at 3 k-points): 20 s on 16 vCPUs (Intel Xeon).", "r²SCAN+SOC single point with band energies (12 atoms, 75 k-points, with a search for the band edges over many further k-points): 16 s on 16 vCPUs (Intel Xeon).", "Together these used 9.6 vCPU-minutes.", "Of these, the runs added for a study of the band edges with spin–orbit coupling (methods run: r²SCAN+SOC) used 4.3 vCPU-minutes.", "A calculation may also rest on runs that weren't added for it."]}}